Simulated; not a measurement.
{"film": "amorphous In–Zn oxide (In:Zn = 1:2)", "defect": "one added F", "series": "Added F atoms in amorphous In–Zn oxide (In:Zn = 1:2), from site to site", "method": "Plane-wave PAW DFT in our DFT code, at the one k-point (¼, ¼, ¼) and at the film's own fixed lattice. r²SCAN found the structures, with the middle of a smooth cutoff at 330 eV in the searches and then at 540 eV. HSE06, DD-PBE0 and HISS are single points at those structures, at 510 eV. DD-PBE0 has 1/ε∞ = 0.249 of exact exchange, by the film's calculated ε∞, and HISS is a double range-separated hybrid. An even number of electrons was relaxed without spin, and then tested for a lower magnetic state in r²SCAN, but not in the hybrids. \"HSE06, relaxed\" is no single point, but has each structure converged again in HSE06. At each charge DFT relaxed starting structures about the site. Where a first round of those gave a form of the wanted sort, with an even number of electrons, a learned potential proposed more. The lowest form of that sort was taken, which needn't be the lowest in the cell. Where hops were searched, it then settled, step by step, into any lower minimum that it reaches with its charge kept, either over less than 0.2 eV or, if that minimum is no hop away, by a way no higher than its lowest hop. The film wasn't annealed about it. Only the ion F⁻ was searched, between the film's atoms or in the place of an O that it pushes out. The first starts lay within about 3.5 Å of the chosen O, and were followed wherever they relaxed to. A formation energy has the Fermi level at the same method's conduction edge, counts F from ½F₂ at rest, and has Kumagai and Oba's correction for a charge's images. The edges are from a 2×2×2 mesh through Γ. Electrons that spread over more than a quarter of the atoms are the band's, and give no value. Atoms' charges and spins, lengths and harmonic wavenumbers are r²SCAN's, the last with all but the defect's own atoms held. A free energy adds the ideal gases, those atoms' modes and an O₂'s spin states, less the chosen O's three modes for each O of the film that those atoms include or replace, and no other change in the film's vibrations or edges. To see whether the glass itself had relaxed, each of r²SCAN's forms was undone and relaxed, which can miss a gain. A form one hop away wasn't, and may include one. It's the end of a hop that was recorded, and others may end lower. In, Ga and Zn count as bonded to O, F or N within 2.65, 2.35 and 2.5 Å, and to Cl within 0.35 more. Two anions are bonded within 2.1 Å, or 2.3 with Cl. A metal's count of O leaves out an added O₂. Its bond to O is broken or made if it passes that length by 0.15 Å on both sides. Coordinates are in Å from the middle of the defect's anions, or from the O that has most of a lone hole, as are a form's distances to the chosen site and to other forms. The film's change leaves out any atom that is added or taken out, with its bonds.", "film's_making": "The film is modelled by 7 cubic, periodic and stoichiometric cells of 156 atoms, with no surface and no hydrogen of their own. A learned potential cooled each from a melt, at 10 K/ps from 1,900 to 700 K, at no pressure. 1 more of this film's cells was dropped for beginning to crystallise. r²SCAN relaxed the cells to zero pressure, though a cube keeps a shear stress of about 1 GPa, and aged them: it put a vacancy (neutral, and +2) or a proton at each O, or a hydride beside each metal atom, relaxed, undid that and relaxed again, and kept any form that was over 0.04 eV lower with no O–O or metal–metal bond. A wider search can still find lower ones. A sputtered or ALD film isn't made so, and its structure may differ.", "known_errors": "At 30 sites of ten such defects in three compositions, r²SCAN's search was repeated with up to twice the starts and other random shakes. Of their 55 forms, 51 kept their energy within 0.05 eV. The other four differed by 0.3 to 0.5 eV (20 to 35% of r²SCAN's mean gap), two each way, so a search can miss a lower form. In cells four times as large, relaxed again in r²SCAN at the lower cutoff and with no new search, 55 formation energies moved by 0.13 eV, and 39 levels by 0.12 (root mean squares; both about 9% of that gap). Those of charged added O, of two holes and of two trapped electrons moved by up to 0.5. At the same structures, 16 r²SCAN levels differed in VASP by 0.04 eV, and 47 formation energies by 0.08 (root mean squares; 3 and 6% of that gap).", "lab_check": "No energy or level of this defect in an amorphous film was compared with a measurement, so those and their trends with composition are unchecked. In crystals, the enthalpies of making ZnF₂ and GaF₃ from their metals' oxides and F₂, with O₂ given off, were compared with measured ones, at 298 K and with r²SCAN's harmonic modes. HSE06's were 2.5% off (0.05 eV for each F; a root mean square), within our bar of 0.2 eV, r²SCAN's and DD-PBE0's 3%, and HISS's 6%. HSE06's gap of amorphous InGaZnO₄ is 21% under measured ones, and DD-PBE0's and HISS's are 8 to 9% over.", "cell": {"atoms": "In24 Zn48 O84", "side_Å": 12.44, "film's_density_g/cm³": 6.17}, "site": "cell 7, site 103, an O that was chosen at random, apart from its cell's others", "cell's_gap_eV": {"r²SCAN": 0.93, "HSE06": 2.03, "DD-PBE0": 2.71, "HISS": 2.93, "HSE06, relaxed": 2.07}, "calculated_static_permittivity_in_the_correction": 14.1, "charges": [{"charge": "−1", "starting_structures": "45", "it_is": "a fluoride ion", "its_anions": [{"atom": "F", "its_metals_(and_how_many_O_each_has)": "In at 2.21 Å (5 O), In at 2.23 Å (6 O), Zn at 2.33 Å (4 O)", "Bader_charge_e": -0.81}], "from_the_chosen_site_Å": 4.52, "film's_change": {"furthest_move": "Zn by 1.11 Å", "move_over_0.5_Å": "1 Zn, 5 O and 1 In", "bonds_broken": "2 In–O and 4 Zn–O", "bonds_made": "2 In–O and 5 Zn–O"}, "atoms_within_3.5_Å_xyz": "F 0.00 0.00 0.00; In -1.92 0.84 -0.69; In 1.99 0.60 0.81; Zn 0.49 -2.23 0.43; O -0.03 1.63 2.11; O -0.27 -2.30 -1.40; Zn -0.17 -0.84 -2.64; O -0.77 1.07 -2.47; O 2.36 -1.47 0.33; O -0.12 -1.71 2.24; O 2.22 1.39 -1.15; O -2.67 0.14 1.19; In -1.30 -0.01 2.77; O -0.85 2.94 -0.40; Zn 1.09 2.92 -1.07; O -2.95 -0.83 -1.54", "its_own_atoms'_wavenumbers_cm⁻¹": [340, 260, 214], "formation_energy_eV": {"r²SCAN": -2.99, "HSE06": -2.95, "DD-PBE0": -3.26, "HISS": -3.68, "HSE06, relaxed": -2.97}, "of_which_the_images'_correction_in_r²SCAN_eV": 0.09, "to_add_for_a_free_energy_eV": {"against": "1 bar of F₂"}}], "notes": ["At charge −1, this is the form into which it settled while its hops were searched, 0.18 eV under the first search's lowest in r²SCAN."], "note_on_the_runs": "A run of rough relaxations has up to four, with the time of all and the steps of the longest.", "run_times": ["rough r²SCAN relaxations of a search, in our DFT code, 15 runs (156 to 157 atoms): 93 to 1,397 s each on 4 vCPUs (AMD EPYC, Intel Xeon).", "relaxations with a learned potential, and not DFT (157 atoms): 7 s on one shared H100.", "r²SCAN relaxation and single point, in our DFT code, 3 runs (156 to 157 atoms): 143 to 528 s each on 8 vCPUs (AMD EPYC, Intel Xeon).", "single points in HSE06, DD-PBE0, HISS, with the search for lower states, in our DFT code (157 atoms): 894 s on 16 vCPUs (AMD EPYC).", "HSE06 relaxation and single point, in our DFT code (157 atoms): 2,004 s on 16 vCPUs (Intel Xeon).", "r²SCAN force constants by finite differences, in our DFT code, 3 runs (156 to 157 atoms): 126 to 536 s each on 8 vCPUs (AMD EPYC, Intel Xeon).", "the molecule F₂ in each method, with its modes, in our DFT code (2 atoms): 186 s on 8 vCPUs (AMD EPYC).", "single points in HSE06, DD-PBE0, HISS, with the search for lower states, in our DFT code (157 atoms): 40 s on one H100.", "HSE06 relaxation and single point, in our DFT code (157 atoms): 34 s on one H100.", "rough r²SCAN relaxations of a search, in our DFT code (156 atoms): 7 s on one H200.", "r²SCAN relaxation and single point, in our DFT code (156 atoms): 11 s on one H200.", "single points in HSE06, DD-PBE0, HISS, with the search for lower states, in our DFT code (156 atoms): 33 s on one H200.", "HSE06 relaxation and single point, in our DFT code (156 atoms): 19 s on one H200.", "single points in r²SCAN, HSE06, DD-PBE0, HISS, with the search for lower states, in our DFT code (156 atoms): 95 s on one H200.", "single points in HSE06, with the search for lower states, in our DFT code (156 atoms): 31 s on one H200."]}